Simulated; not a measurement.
{"formula": "Ca2Ga2Sn", "space_group": "Cmmm", "property": "Mössbauer parameters", "of": {"nucleus": "119Sn"}, "method": {"name": "r²SCAN", "program": "dft", "known_error": "In our tests its isomer shifts missed 27 measured ones by 0.12 mm/s on average, and its splittings were typically a quarter off, and too large for tin(II)."}, "notes": ["The parameters are for atoms at rest. Velocities are for the γ ray of 23.87 keV. The splitting has the sign of eQVzz, for the excited level's tabulated quadrupole moment Q of −132 mb (Stone, IAEA, INDC(NDS)-0833, 2021).", "The isomer shift is against CaSnO₃ or SnO₂, from the density at the nucleus by a straight line that is fitted to the measured shifts of 27 sites. How well it ranks similar crystals hasn't been tested.", "Spin–orbit coupling is left out, which can move the gradients at and beside Sn. In our tests it moved some heavy elements' by next to nothing, and Bi's in Bi₂Se₃ by over half."], "values": {"sites": {"Sn": {"isomer_shift_mm_per_s": 2.13, "quadrupole_splitting_mm_per_s": 2.17, "Vzz_1e21_V_per_m2": -26.1, "asymmetry": 0.12, "Vzz_axis": "along a"}}}, "structure": {"cell": {"a": 4.47, "b": 14.805, "c": 3.599}, "sites": [["Ca", "4i", 0, 0.1174, 0], ["Ga", "4j", 0, 0.2949, 0.5], ["Sn", "2c", 0.5, 0, 0.5]], "relaxed_in": "r²SCAN", "starting_structure": "a calculated one from the Alexandria database"}, "ground_state": {"method": "r²SCAN", "program": "dft", "energy_above_hull_meV_per_atom": 103, "magnetic_order": "none"}, "notes_on_the_results": {"notes": ["By Löwdin's projections, Sn's valence shell holds 1.42 s and 2.93 p electrons, of which the p orbital along the axis of Vzz holds 1.23 electrons, and the two across it 0.85 each on average. These counts move charge from anions to cations, so they compare only between sites with like neighbours, and to about 0.03 electron. In our tests such counts followed large changes of a gradient, but not always those of about 10%. In a few test crystals an s electron was worth about +3.6 mm/s of shift, and a p electron −0.4."]}, "run_times": {"this_property": ["r²SCAN single point with electric field gradients (5 atoms, 3,240 k-points): 14 s on 16 vCPUs (AMD EPYC).", "r²SCAN single point with electric field gradients (5 atoms, 1,728 k-points): 25 s on 4 vCPUs (AMD EPYC).", "r²SCAN single point (5 atoms, 768 k-points): 20 s on 4 vCPUs (AMD EPYC).", "Together these used 6.7 vCPU-minutes."]}}